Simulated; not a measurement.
{"formula": "LaPd3", "space_group": "Pm-3m", "property": "surface energy and work function", "of": {"face": "(1 0 0)", "terminations": ["LaPd, with 2 Pd at 2.10 Å beneath it as cut", "2 Pd, with LaPd at 2.10 Å beneath it as cut"]}, "method": {"name": "r²SCAN on a slab", "program": "dft", "known_error": "In our r²SCAN tests, work functions were 0.2 eV too low on average and up to 0.7 (37 faces of 16 crystals), and five elements' mean surface energies within 21% of measurement; compounds' are untested."}, "notes": ["The surface stress is rough: in our test on one face of a metal, it went from 0.8 to 1.9 N/m with the mesh and the thickness.", "The cut breaks 22.7 La–Pd (2.97 Å) and 22.7 Pd–Pd (2.97 Å) bonds per nm², for the two new faces together.", "The slab's two sides differ, so its energy and stress are their means, and any pair of numbers is in the order of the terminations.", "The slab is bare and stoichiometric. A learned potential (PET-OMat) chose its cut and starting positions, from which r²SCAN relaxed it, with its middle held. A reconstruction may have been missed, and no other thickness was tried."], "caution": "The crystal's structure or ground state is in some doubt; see the notes after the results.", "structure": {"cell": {"a": 4.201}, "sites": [["La", "1a", 0, 0, 0], ["Pd", "3c", 0, 0.5, 0.5]], "relaxed_in": "r²SCAN", "starting_structure": "a measured one from the Crystallography Open Database", "slab": {"atoms": 16, "thickness_A": 16.8, "surface_cell": {"a": 4.2, "b": 4.2, "gamma": 90.0}}}, "values": {"mean_surface_energy_J_per_m2": 1.48, "work_function_eV": [3.08, 4.87], "mean_tensile_surface_stress_averaged_over_directions_N_per_m": 1.3, "outer_atoms_move_out_from_slab_middle_A": [{"La": 0.1, "Pd": -0.27}, {"Pd": -0.09}]}, "ground_state": {"method": "r²SCAN", "program": "dft", "energy_above_hull_meV_per_atom": 0, "magnetic_order": "none"}, "notes_on_the_results": {"notes": ["Another cut of this face gives 1.54 J/m².", "The remaining notes are on the crystal's structure and ground state.", "Learned potentials relaxed some other structures of this formula and put them higher, and DFT didn't calculate them, so one may still be lower."]}, "run_times": {"this_property": ["The learned potential PET-OMat, first guess at the structure, which DFT may not use (4 atoms): 7 s on 4 vCPUs (AMD EPYC).", "The learned potential PET-OMat, screening and relaxations of candidate slabs, 3 runs (at most 112 atoms): from 26 s (1 face) to 87 s (8 faces) on 16 vCPUs (AMD EPYC), summing to 2.4 min.", "r²SCAN relaxation in a fixed cell, 5 runs (cell with vacuum): from 17 s (24 atoms, 49 k-points, 4 steps) to 49 s (40 atoms, 35 k-points, 4 steps) on 16 vCPUs (AMD EPYC), summing to 2.8 min.", "r²SCAN single point, 4 runs (cell with vacuum): from 18 s (24 atoms, 100 k-points) to 73 s (32 atoms, 100 k-points) on 16 vCPUs (AMD EPYC), summing to 3.5 min.", "r²SCAN single point, 6 runs: from 14 s (4 atoms, 2,704 k-points) to 62 s (8 atoms, 1,540 k-points) on 4 vCPUs (AMD EPYC), summing to 4.0 min.", "Together these used 2.6 vCPU-hours.", "These runs were for 5 cuts of its faces together."]}}